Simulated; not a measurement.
{"formula": "AgAuIn2O4", "space_group": "P-6m2", "property": "point defect", "of": {"defect": "Au vacancy"}, "method": {"name": "r²SCAN supercell at one k-point, searched from several starting structures in PBEsol, corrected for its size, and set against HSE06's band edges", "program": "VASP 6.6.1, with our DFT code for the band edges and the permittivity, and pydefect 0.10.1 for the correction", "known_error": "This sort of defect wasn't checked systematically, but donors' levels deeper than 0.1 eV were 0.4 eV from measured ones on average, and anion vacancies' 0.6 eV; formation energies were 0.5 eV off for Schottky and Frenkel pairs, nearly all in halides, and a like calculation of neutral oxygen vacancies was 0.8 eV off; those tests had no host whose gap r²SCAN closes."}, "notes": ["Charges from +1 to −1 were calculated, in a supercell of 72 atoms whose images lie 9.9 Å apart. There, at one mean-value k-point, away from Γ, VASP relaxed nine defect structures with PBEsol, and then, with r²SCAN, the best at each charge that the defect held. A relaxation stops, often at its first step in the second functional, once it is predicted to gain under 4 meV more in the first or 8 meV in the second, and that gain is counted. One that runs out of steps may have up to 50 meV left. The size correction (after Kumagai and Oba) uses a static permittivity of 7.4 to 8.8 by axis, from our DFT code's perturbation theory with r²SCAN. That functional gives this crystal next to no gap, so the permittivity is a rough one, from a coarse k-mesh that avoids the points of high symmetry, and with the response to a field in HSE06.", "The remaining notes are on the crystal's structure and ground state.", "r²SCAN puts Cu's and Ag's filled d levels too high, so such a compound's gap is typically 0.8 to 1.5 eV too narrow, and can close."], "caution": "Some of these results are doubtful; see the notes after them.", "values": {"host_band_gap_eV": 0.73, "stable_charges": [0, -1], "transition_levels": [{"charges": "0/-1", "above_valence_band_eV": 0.42, "below_conduction_band_eV": 0.31}], "formation_energy_with_fermi_level_at_valence_band_top_eV": {"0": 0.92, "-1": 1.34}, "formation_energy_with_fermi_level_in_mid_gap_eV": 0.92, "growth_for_these_energies": {"chemical_potentials_from_elements_at_0_K_eV": {"Au": -0.02}, "in_equilibrium_with": ["the phases into which the crystal would decompose, in its place", "solid AgAu₃ from the Materials Project", "solid In₂O₃ from the Materials Project", "solid AgAuO₂ from the Materials Project", "solid AgInO₂ from the Materials Project"]}, "unpaired_electrons": {"0": 1, "-1": 0}}, "structure": {"cell": {"a": 3.301, "c": 12.506}, "sites": [["Ag", "1a", 0, 0, 0], ["Au", "1d", "1/3", "2/3", 0.5], ["In", "2i", "2/3", "1/3", 0.2519], ["O", "2g", 0, 0, 0.1667], ["O", "2h", "1/3", "2/3", 0.336]], "relaxed_in": "r²SCAN", "starting_structure": "a calculated one from the Open Quantum Materials Database"}, "ground_state": {"method": "r²SCAN", "program": "our DFT code", "energy_above_hull_meV_per_atom": 19, "magnetic_order": "none"}, "notes_on_the_results": {"notes": ["Aligned by the mean electrostatic potential, HSE06's valence-band top lies 0.47 eV below r²SCAN's, and its conduction-band bottom 0.23 eV above r²SCAN's, whose gap is 0.03 eV with the supercell's settings. Since its bands meet or nearly do, r²SCAN's edges needn't be the same states as HSE06's, so whatever rests on them is rough. Spin–orbit coupling is left out, and may narrow that gap by up to a few tenths of an eV. Unless it is said below, a deep level stays put while those edges move, so its depth changes by that edge's shift.", "No positive state was found to be stable in the gap (though the crossing (+1/0) lies only 0.30 eV inside the valence band).", "At a charge of −1, its 2 nearest O (at first 2.05 Å away) move about 0.05 Å outwards. At a charge of 0, with one unpaired electron and 79% of the atoms' spin on six Au, its 2 nearest O (at first 2.05 Å away) move about 0.05 Å outwards.", "By these energies the crystal can't form from O₂ at 1000 K and 1 bar (−1.10 eV for O), so, of the growths that its competing phases allow, the one that needs the least of that gas is taken, whether or not it is the best. These energies put the crystal 19 meV per atom above its competing phases of other formulas, which is within the functional's error, so it is taken as level with them, which narrows the chemical potentials' range or fixes them.", "The following capture's numbers are only for information, and aren't settled, since its level may in truth be shallow. At a charge of −1 the defect can capture a hole from the valence-band top, which frees 0.42 eV. The atoms then move, by 0.8 amu^½ Å in mass-weighted distance, and give 0.21 eV to phonons, so the emission peaks at 0.22 eV. Of that relaxation, 0.13 eV is the correction for the cell's size, mostly for the ions' polarisation beyond it. The motion and its forces are only those within the cell. They relax too little within the cell for the phonons' energy to be told from noise, but by a classical estimate the band is 0.24 eV wide at half its height at 300 K. As it came, that energy is 73 meV, for a Huang–Rhys factor of 2.8, which is only for information. The two states' parabolas cross 0.06 eV up, which is the classical barrier to capture without light. Any error in HSE06's gap passes into these energies.", "Not every starting structure settled in the search for a distortion that traps a hole at a charge of −1, so a lower state at a charge of 0 may have been missed.", "These numbers aren't settled, and are only for information. With the Fermi level at the valence-band top, the formation energy came out at 1.22 eV at a charge of +1.", "The depth of the level (0/−1) is nearly all the valence-band top's move to HSE06's and the size correction, so it may in truth be shallow.", "The remaining notes are on the crystal's structure and ground state.", "Spin–orbit coupling takes the ground state's density of states at the Fermi level from 0.02 to 0.11 per eV per atom."]}, "run_times": {"this_property": ["Our DFT code, r²SCAN single point (8 atoms, 98 k-points): 6 s on 4 vCPUs (AMD EPYC).", "Our DFT code, HSE06 single point with band energies (8 atoms, 192 k-points, bands at 4 k-points): 58 s on 16 vCPUs (AMD EPYC).", "Our DFT code, HSE06 single point (8 atoms, 192 k-points): 23 s on 16 vCPUs (AMD EPYC).", "Our DFT code, r²SCAN single point with band energies (8 atoms, 243 k-points, bands at 4 k-points): 11 s on 4 vCPUs (AMD EPYC).", "Our DFT code, r²SCAN DFPT permittivity and Born charges with their ground state (8 atoms, 98 k-points): 4.7 min on 4 vCPUs (AMD EPYC).", "Our DFT code, HSE06 DFPT permittivity and Born charges with their ground state (8 atoms, 98 k-points): 16 min on 16 vCPUs (AMD EPYC).", "Our DFT code, r²SCAN DFPT Γ-point phonons with their ground state (8 atoms, 98 k-points): 22 min on 4 vCPUs (AMD EPYC).", "pydefect, finite-size charge corrections, 10 runs: 2 to 4 s each on 4 vCPUs, summing to 29 s.", "Its runs, timed or not, include those on the perfect crystal, and any on an element, but not those behind its hull of competing phases."]}}